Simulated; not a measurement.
{"formula": "Ba2HfTiSe6", "space_group": "R-3m", "property": "electric field gradients and quadrupole couplings", "method": {"name": "r²SCAN+rVV10", "program": "dft", "known_error": "In our tests on 74 crystals, 83 quadrupole couplings of various elements lay typically 10% from the measured ones, and within 25% four times in five, though small ones can be far off."}, "notes": ["The gradients are for atoms at rest. Vzz is the tensor's principal value of largest size. A coupling is the size of eQVzz/h, for the isotope's tabulated quadrupole moment Q (Stone, IAEA, INDC(NDS)-0833, 2021). A site's number counts its element's sites in the structure's order.", "Spin–orbit coupling is left out, which can move the gradients at and beside Hf. In our tests it moved some heavy elements' by next to nothing, and Bi's in Bi₂Se₃ by over half."], "caution": "The crystal's structure or ground state is in some doubt; see the notes after the results.", "structure": {"cell": {"a": 7.177, "c": 36.339}, "sites": [["Ba", "6c", 0, 0, 0.1241], ["Ba", "6c", 0, 0, 0.2941], ["Hf", "6c", 0, 0, 0.4148], ["Ti", "3a", 0, 0, 0], ["Ti", "3b", 0, 0, 0.5], ["Se", "18h", 0.1633, 0.8367, 0.0403], ["Se", "18h", 0.1646, 0.8354, 0.2077]], "relaxed_in": "r²SCAN+rVV10", "starting_structure": "a calculated one from the Alexandria database"}, "values": {"sites": {"Ba1": {"Vzz_1e21_V_per_m2": 3.32, "asymmetry": 0.0, "isotope": "137Ba", "quadrupole_coupling_size_MHz": 19.0, "highest_NQR_line_MHz": 9.48}, "Ba2": {"Vzz_1e21_V_per_m2": 2.04, "asymmetry": 0.0, "isotope": "137Ba", "quadrupole_coupling_size_MHz": 11.6, "highest_NQR_line_MHz": 5.82}, "Hf": {"Vzz_1e21_V_per_m2": -6.21, "asymmetry": 0.0, "isotope": "177Hf", "quadrupole_coupling_size_MHz": 506, "highest_NQR_line_MHz": 108}, "Ti1": {"Vzz_1e21_V_per_m2": -0.21, "asymmetry": 0.0, "Vzz_axis": "along c", "isotope": "49Ti", "quadrupole_coupling_size_MHz": 1.26, "highest_NQR_line_MHz": 0.269}, "Ti2": {"Vzz_1e21_V_per_m2": -1.85, "asymmetry": 0.0, "Vzz_axis": "along c", "isotope": "49Ti", "quadrupole_coupling_size_MHz": 11.1, "highest_NQR_line_MHz": 2.37}, "Se1": {"Vzz_1e21_V_per_m2": 4.44, "asymmetry": 0.15}, "Se2": {"Vzz_1e21_V_per_m2": -5.48, "asymmetry": 0.74}}}, "ground_state": {"method": "r²SCAN+rVV10", "program": "dft", "energy_above_hull_meV_per_atom": 60, "magnetic_order": "none"}, "notes_on_the_results": {"notes": ["The remaining notes are on the crystal's structure and ground state.", "The ground state's bands, in r²SCAN+rVV10, touch or overlap only slightly, and that functional can close a real gap."]}, "run_times": {"this_property": ["r²SCAN+rVV10 single point with electric field gradients (20 atoms, 81 k-points): 21 s on 16 vCPUs (Intel Xeon)."]}}